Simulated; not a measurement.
{"formula": "Ba4RhSe", "space_group": "C2/m", "property": "orbital make-up of the electronic states", "method": {"name": "r²SCAN+rVV10, with Löwdin's projections of the states", "program": "our DFT code", "known_error": "In our tests on 61 crystals, our DFT code and VASP agreed within 0.05 eV on a centre and 1 point on a share nine times in ten, but another choice of orbitals often changes a share by 10 to 60% of itself, and typically moves a centre by 0.1 eV, or by 0.3 for an early metal's d and 0.7 for a metal's p."}, "notes": ["Our DFT code projects the states on free atoms' orbitals, made orthogonal by Löwdin's method, and our own script averages over energy, so counts and shares are approximate.", "The remaining notes are on the crystal's structure and ground state.", "r²SCAN+rVV10 can give a metal moments that are too large, or that the real one lacks, and can choose the wrong order."], "caution": "The crystal's structure or ground state is in some doubt; see the notes after the results.", "values": {"filled_shells": null, "shares_at_the_fermi_level_percent": null}, "structure": {"cell": {"a": 15.111, "b": 4.572, "c": 8.109, "beta": 101.11}, "sites": [["Ba", "4i", 0.1131, 0, 0.3456], ["Ba", "4i", 0.3856, 0, 0.1188], ["Rh", "2a", 0, 0, 0], ["Se", "2d", 0, 0.5, 0.5]], "relaxed_in": "r²SCAN+rVV10", "starting_structure": "a calculated one from the Alexandria database"}, "ground_state": {"method": "r²SCAN+rVV10", "program": "our DFT code", "energy_above_hull_meV_per_atom": 81, "magnetic_order": "ferromagnetic", "kind_of_order_is_decided_in_this_method": false}, "notes_on_the_results": {"notes": ["A run for this analysis departs from the ground state's: a moment differs by 0.75 μB. So one of the two isn't converged, or they are in different states. For that reason its figures, which follow, don't count as the crystal's values. Filled states per atom, of the shells that this analysis covers, with their centre, and in brackets their mean energies around the 10% and the 90% mark: Ba 5p, 6.0 electrons at −14.25 eV (−14.67 to −13.82); Rh 4d, 9.1 electrons at −1.83 eV (−2.09 to −1.54); Se 4p, 5.5 electrons at −3.52 eV (−3.77 to −3.12). Energies are from the Fermi level, and states are counted down to −12 eV, or −17 for Ba 5p and Se 4p. A shell may have gaps between its marks, and a little weight in a distant band can pull either one far out.", "A run for this analysis departs from the ground state's: a moment differs by 0.75 μB. So one of the two isn't converged, or they are in different states. For that reason its figures, which follow, don't count as the crystal's values. States at the Fermi level, per eV and per atom of each element: Ba 5d 0.537, Rh 4d 0.092 and Se 4p 0.101. So the states there are 64% Ba 5d, 3% Rh 4d, 3% Se 4p and 30% in other orbitals. The d shell of Ba is wide enough to take in part of its neighbours' states, so its share can be too high. All the states, of both spins, per eV and atom: 0.558 at the Fermi level. Below it they average 0.665 over 0.3 eV and 0.478 over 1.5 eV, and above it 0.687 and 1.059. Within 1.5 eV of the Fermi level, and averaged over about 0.1 eV, that density is highest (1.38) at the upper end of that range. It is lowest (0.091) at −1.05 eV.", "The remaining notes are on the crystal's structure and ground state.", "The magnetic order is undecided, since no order with opposed spins was tried."]}, "run_times": {"this_property": ["Our DFT code, r²SCAN+rVV10 single point with density of states, 8 runs (6 atoms, 2,025-point k-mesh for the density of states, spin-polarised): from 3.2 min (320 k-points) to 6.3 min (1,008 k-points) on 16 vCPUs (AMD EPYC), summing to 36 min.", "Of these, the runs added for the analysis of the shells (methods run: r²SCAN+rVV10) used 4.6 vCPU-hours.", "Of these, the runs added for the analysis of the Fermi level (methods run: r²SCAN+rVV10) used 5.0 vCPU-hours.", "A calculation may also rest on runs that weren't added for it."]}}